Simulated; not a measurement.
{"formula": "GaCr3HfSe8", "space_group": "R3m", "property": "band gap and magnetic moments under pressure", "method": {"name": "r²SCAN, from cells of slightly less and more volume with the shape and atoms relaxed, at 0 K", "program": "dft", "known_error": "In our tests of r²SCAN on nine mostly stiff crystals without moments, the gap's dE/d ln V was on average 1.0 eV from the measured one and its dE/dP 7 meV per GPa, though a soft crystal's error per GPa can be many times that, and those tests say nothing of a magnet's slopes."}, "notes": ["The slopes leave out spin–orbit coupling, which can change them.", "The remaining notes are on the crystal's structure and ground state.", "With spin–orbit coupling a gap in r²SCAN is usually too narrow, so it needn't be nearer the real one than the gap without.", "r²SCAN can choose the wrong magnetic order, or give one to a crystal that really has none."], "caution": "Some of these results are doubtful; see the notes after them.", "values": {"gap_slope_with_pressure_meV_per_GPa": -1.2, "gap_slope_with_log_volume_eV": 0.07, "least_direct_gap_slope_with_log_volume_eV": 0.07, "log_moment_slope_with_log_volume": 0.41, "hydrostatic_bulk_modulus_GPa": 56.2}, "structure": {"cell": {"a": 7.465, "c": 18.258}, "sites": [["Ga", "3a", 0, 0, 0], ["Cr", "9b", 0.1586, 0.8414, 0.4594], ["Hf", "3a", 0, 0, 0.6058], ["Se", "3a", 0, 0, 0.3826], ["Se", "3a", 0, 0, 0.8662], ["Se", "9b", 0.1557, 0.8443, 0.7123], ["Se", "9b", 0.1647, 0.8353, 0.2012]], "relaxed_in": "r²SCAN", "starting_structure": "a guess, made by putting other elements into another crystal's structure, and relaxing or resizing it with learned potentials"}, "ground_state": {"method": "r²SCAN", "program": "dft", "energy_above_hull_meV_per_atom": 8, "band_gap_eV": 0.73, "band_gap_with_spin_orbit_eV": 0.59, "magnetic_order": "antiferromagnetic"}, "notes_on_the_results": {"notes": ["With 2% less and more volume (steps of 0.02 in ln V), and the shape and atoms relaxed, in the same magnetic order, the pressure changes by +1.18 and −1.07 GPa, which is a bulk modulus of 56.2 GPa. Each 1% of volume changes a by 0.33% and c by 0.35%.", "The r²SCAN gap changes by −5 meV when squeezed and by −2 meV when stretched, so dE/d ln V is 0.07 eV and dE/dP is −1.2 meV per GPa. The two sides differ, so that slope is rough.", "The gap stays direct, so the least direct gap has nearly the same slope.", "The integral of the spin density's size, which is 0.84 μB per atom, changes by −0.81% when squeezed and by +0.82% when stretched, so d ln m/d ln V is 0.41.", "A slope of under 1 eV in the volume is within the method's error, so even its sign is unsure.", "The remaining notes are on the crystal's structure and ground state.", "The ground state's band edges weren't searched for again with spin–orbit coupling, so its gap with that may be too wide.", "Without a U, the gap in r²SCAN of a compound with moments on an open d shell can be several times too narrow."]}, "run_times": {"this_property": ["r²SCAN relaxation in a fixed cell, 5 runs (26 atoms, 64 k-points, spin-polarised): from 24 s (1 step) to 60 s (6 steps) on 16 vCPUs (AMD EPYC), summing to 3.9 min.", "r²SCAN single point with band energies, 3 runs (26 atoms, 64 k-points, bands at 8 k-points, spin-polarised): 21 to 28 s each on 16 vCPUs (AMD EPYC), summing to 72 s.", "Together these used 81 vCPU-minutes."]}}